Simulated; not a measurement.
{"material": "amorphous SiO₂/largely crystalline HfO₂ with an oxide layer of 50% Al and 50% Na", "family": "dipole layers between amorphous silica and largely crystalline hafnia", "design": {"dopant": "Na", "codopant": "Al", "share": 50}, "added_cations_1e14_per_cm2": {"Al": 3.63, "Na": 3.63}, "method": "Learned potentials made this structure. NEP89 quenched the two films, and PET-MAD relaxed them, and then, with every mass set to 25 u, melted the middle of the stack at 5000 K, held it at 3200 K for 4.5 ps, cooled it to 1400 K in 9 ps and then to 100 K, and relaxed it. r²SCAN at 500 eV (PAW, Γ point, dipole correction) then relaxed it for up to 12 steps, towards 0.12 eV/Å. Atoms tagged 0 stayed where the potentials put them, and those tagged 2 moved as one body. The undoped stacks' and crystalline oxides' values were calculated beforehand in the DFT code, with the same PAW files. A threshold shift is the vacuum step of a blank, which is the same stack with a layer of HfO₂, less this stack's.", "check_against_measurements": "This method missed its check: for six elements, differences between mean shifts were 0.32 V off, where 0.25 was allowed and predicting no change gives 0.44. That supports a large change's direction, and not its size. The other quantities are unchecked. Measured with Al alone, in other stacks: +40 mV for each 10¹⁴/cm² (Suarez-Segovia et al., IEEE Electron Device Letters), and +0.12 V for 0.56 nm of its oxide (Zheng et al., IEEE Transactions on Electron Devices, 2022). No measured shift was compared for Na.", "limits": "There is no silicon channel, gate metal or fixed charge, and the layer was put at the interface by hand. The potentials have no explicit long-range electrostatics. PET-MAD's energies favour large dipoles more than r²SCAN's do, so it probably exaggerates differences between layers. The slab's free faces can set its gap. The melt's height is fixed by an assumed volume for each oxide, which the added thickness mostly repeats.", "note": "This is one small glass. Its step scatters from glass to glass by 0.6 to 1.2 V, depending on the layer, so only the mean of many is a prediction. A state's shares are as the DFT code divides it among the atoms, and another division would give other shares.", "zero_of_the_shifts": "The blank only adds HfO₂ to HfO₂, which should shift nothing, yet its vacuum step lies 0.26 ± 0.05 V from that of the stack with no layer, for an unknown cause. So the zero of these shifts is unsure by about that much, and those from the blank were mostly more negative than the measured ones.", "threshold_shift_of_all_cells_V": {"mean": -0.811, "standard_error": 0.077, "cells": 125, "mean_from_the_stack_with_no_layer": -0.545}, "r2SCAN": {"vacuum_step_hafnia_less_silica_eV": -1.088, "slab_gap_eV": 4.189, "highest_filled_state_shares": {"O": 0.94, "Si": 0.03, "Hf": 0.0, "Na": 0.03, "Al": 0.01}, "lowest_empty_state_shares": {"O": 0.39, "Si": 0.0, "Hf": 0.61, "Na": 0.0, "Al": 0.0}, "threshold_shift_V": -0.178, "largest_force_left_eV_per_angstrom": 0.116, "dopants": {"Al": {"effective_coordination_number": 4.06, "oxygen_bond_angstrom": 1.782, "share_of_its_oxygens_on_Si": 0.43, "share_of_its_oxygens_on_Hf": 0.57}, "Na": {"effective_coordination_number": 4.13, "oxygen_bond_angstrom": 2.337, "share_of_its_oxygens_on_Si": 0.38, "share_of_its_oxygens_on_Hf": 0.69}}, "Si_O_Si_bridges": 43, "oxygens_on_one_Si": 10, "O_O_bonds": 0}, "structure_from_the_learned_potentials": {"cell_angstrom": [10.5, 10.5, 28.0], "elements": "O O Si O O O O O O Si Si O Si Si Si O O O Si O O O Si O O O Si Si O O Si O O O Si O Si O O Si O O O O O Si O Si O Si Si O O Si Si Si O O O O O Si O O O O Si Si O O O O Hf O O Hf Hf O O Hf O O O Hf O O O O O O O O O Hf O O O Hf Hf O O Hf O Hf O O Hf O Hf O Hf O O O Hf O Hf Hf O O O O O Hf Hf O Hf Hf Hf Hf O O O O O O Hf O O O O Hf O O O O Na Al O Na Al O O Na O Na O Al O Al", "tags": "0111101110000010111110111110000101101110001000100110001101101110110101012112212111112221121122221122211112222121211112222211211211111122112222221111111111111111", "positions_angstrom": [[4.499, 5.243, 7.955], [2.234, 2.761, 9.334], [5.034, 2.555, 13.501], [7.849, 8.88, 12.717], [3.248, 8.216, 11.968], [5.368, 9.921, 7.784], [4.264, 6.773, 14.107], [8.623, 5.467, 11.085], [6.247, 6.796, 12.519], [0.792, 3.009, 8.605], [7.914, 2.068, 6.331], [8.447, 5.785, 8.464], [2.76, 0.124, 5.59], [0.438, 2.083, 5.82], [7.706, 6.058, 9.914], [2.792, 8.955, 5.177], [9.822, 5.902, 13.444], [7.526, 7.631, 10.335], [8.825, 4.96, 12.655], [5.982, 1.77, 12.43], [4.382, 10.417, 17.089], [0.823, 3.657, 5.436], [4.213, 8.58, 10.708], [4.692, 2.817, 10.444], [6.117, 0.876, 9.796], [7.539, 2.81, 10.577], [3.217, 3.472, 10.397], [3.788, 9.513, 7.978], [1.086, 4.467, 7.886], [6.609, 2.054, 5.326], [2.963, 7.455, 6.008], [4.564, 7.29, 9.803], [4.731, 3.863, 5.7], [1.622, 0.57, 11.697], [4.723, 5.741, 9.475], [4.02, 1.155, 5.172], [2.182, 1.873, 12.531], [1.856, 7.731, 14.14], [5.605, 9.106, 11.354], [8.201, 5.135, 7.007], [9.337, 1.757, 5.578], [6.716, 5.608, 6.438], [9.488, 1.118, 11.387], [8.079, 3.522, 7.035], [2.84, 0.066, 7.21], [6.01, 0.874, 8.2], [6.244, 5.329, 9.859], [5.057, 2.26, 5.858], [9.622, 5.495, 6.237], [9.115, 2.665, 10.935], [6.096, 2.101, 10.844], [3.342, 8.028, 7.485], [1.396, 0.926, 5.13], [5.08, 5.308, 6.426], [3.311, 8.056, 13.621], [8.682, 9.511, 13.945], [7.493, 1.018, 7.521], [3.909, 9.443, 14.296], [3.545, 1.668, 13.373], [1.676, 6.366, 6.025], [3.493, 5.045, 10.273], [0.12, 0.612, 12.392], [10.046, 2.983, 9.632], [4.261, 6.503, 5.627], [3.534, 9.579, 9.611], [9.475, 3.489, 12.263], [0.707, 5.04, 6.374], [6.809, 8.076, 11.759], [0.707, 1.94, 7.402], [2.364, 3.25, 11.774], [5.08, 1.998, 7.471], [8.191, 0.458, 14.432], [9.113, 4.664, 21.331], [7.306, 10.211, 17.175], [5.627, 7.475, 19.137], [3.862, 2.077, 22.436], [7.362, 2.078, 22.438], [9.679, 2.562, 15.722], [5.61, 6.026, 22.811], [4.019, 1.068, 18.73], [2.145, 0.216, 19.064], [5.563, 4.911, 18.735], [0.279, 5.085, 17.229], [9.012, 8.78, 17.355], [0.358, 8.8, 21.055], [9.114, 3.222, 22.86], [3.861, 8.8, 21.052], [7.281, 7.577, 17.129], [8.956, 8.55, 15.195], [3.865, 6.078, 20.852], [7.656, 4.797, 17.177], [9.041, 7.398, 18.945], [7.356, 8.798, 21.053], [9.106, 9.912, 21.338], [7.359, 6.08, 20.852], [9.107, 0.778, 22.81], [2.207, 4.912, 19.186], [0.428, 6.549, 18.699], [5.609, 9.916, 21.341], [7.366, 3.549, 21.044], [2.11, 3.219, 22.854], [0.227, 0.812, 18.7], [7.514, 2.283, 16.95], [5.891, 3.644, 17.107], [9.083, 4.881, 19.252], [0.362, 6.08, 20.851], [5.614, 4.666, 21.329], [5.61, 0.781, 22.817], [0.358, 7.323, 22.441], [9.086, 10.051, 19.203], [3.86, 7.324, 22.441], [5.612, 5.12, 15.53], [9.105, 8.468, 22.865], [3.737, 2.642, 17.426], [9.319, 3.634, 17.615], [2.177, 7.522, 19.019], [7.376, 6.204, 18.717], [0.36, 2.076, 22.434], [2.109, 6.024, 22.807], [3.864, 3.548, 21.042], [2.11, 0.777, 22.808], [0.357, 0.829, 20.851], [5.618, 10.21, 19.25], [7.375, 1.036, 18.756], [7.356, 7.324, 22.442], [1.802, 3.63, 15.373], [3.782, 0.601, 15.326], [2.109, 9.911, 21.336], [5.754, 8.85, 17.665], [3.768, 6.478, 18.745], [3.299, 5.506, 16.911], [9.074, 2.137, 18.986], [5.77, 2.244, 18.78], [0.266, 7.904, 17.196], [3.867, 0.829, 20.853], [2.109, 8.467, 22.863], [2.138, 3.918, 17.318], [4.382, 7.671, 16.878], [7.357, 0.83, 20.854], [0.362, 3.549, 21.04], [5.607, 8.47, 22.87], [2.113, 4.663, 21.329], [9.11, 6.026, 22.809], [5.612, 3.224, 22.856], [5.255, 2.134, 15.061], [0.773, 2.534, 17.872], [8.266, 6.265, 15.222], [8.564, 1.162, 15.965], [10.2, 9.796, 13.2], [0.426, 7.542, 12.437], [0.824, 2.218, 15.238], [1.884, 0.832, 15.597], [4.829, 4.071, 13.12], [0.972, 9.189, 15.516], [7.473, 4.755, 13.523], [0.982, 5.776, 14.902], [9.868, 0.195, 16.875], [5.825, 5.444, 13.597], [0.754, 1.836, 13.433], [4.35, 6.314, 15.785]]}, "structure_after_r2SCAN": {"cell_angstrom": [10.5, 10.5, 28.0], "elements": "O O Si O O O O O O Si Si O Si Si Si O O O Si O O O Si O O O Si Si O O Si O O O Si O Si O O Si O O O O O Si O Si O Si Si O O Si Si Si O O O O O Si O O O O Si Si O O O O Hf O O Hf Hf O O Hf O O O Hf O O O O O O O O O Hf O O O Hf Hf O O Hf O Hf O O Hf O Hf O Hf O O O Hf O Hf Hf O O O O O Hf Hf O Hf Hf Hf Hf O O O O O O Hf O O O O Hf O O O O Na Al O Na Al O O Na O Na O Al O Al", "tags": "0111101110000010111110111110000101101110001000100110001101101110110101012112212111112221121122221122211112222121211112222211211211111122112222221111111111111111", "positions_angstrom": [[4.499, 5.243, 7.955], [2.246, 2.763, 9.313], [5.061, 2.462, 13.467], [7.876, 8.793, 12.683], [3.26, 8.109, 11.912], [5.368, 9.921, 7.784], [4.284, 6.632, 14.037], [8.648, 5.382, 11.059], [6.277, 6.715, 12.496], [0.792, 3.009, 8.605], [7.914, 2.068, 6.331], [8.447, 5.785, 8.464], [2.76, 0.124, 5.59], [0.438, 2.083, 5.82], [7.717, 6.002, 9.918], [2.792, 8.955, 5.177], [9.848, 5.786, 13.419], [7.534, 7.57, 10.323], [8.852, 4.856, 12.622], [6.028, 1.687, 12.409], [4.487, 10.295, 16.993], [0.823, 3.657, 5.436], [4.232, 8.536, 10.684], [4.707, 2.762, 10.439], [6.116, 0.825, 9.79], [7.555, 2.745, 10.546], [3.238, 3.433, 10.394], [3.788, 9.513, 7.978], [1.086, 4.467, 7.886], [6.609, 2.054, 5.326], [2.963, 7.455, 6.008], [4.604, 7.266, 9.761], [4.731, 3.863, 5.7], [1.67, 0.501, 11.6], [4.747, 5.709, 9.475], [4.02, 1.155, 5.172], [2.218, 1.781, 12.474], [1.87, 7.579, 14.059], [5.617, 9.046, 11.355], [8.201, 5.135, 7.007], [9.337, 1.757, 5.578], [6.716, 5.608, 6.438], [9.532, 1.029, 11.306], [8.079, 3.522, 7.035], [2.84, 0.066, 7.21], [6.01, 0.874, 8.2], [6.257, 5.265, 9.86], [5.057, 2.26, 5.858], [9.622, 5.495, 6.237], [9.127, 2.578, 10.903], [6.115, 2.048, 10.835], [3.342, 8.028, 7.485], [1.396, 0.926, 5.13], [5.08, 5.308, 6.426], [3.326, 7.911, 13.557], [8.768, 9.412, 13.867], [7.493, 1.018, 7.521], [3.94, 9.292, 14.226], [3.591, 1.549, 13.294], [1.676, 6.366, 6.025], [3.533, 5.004, 10.289], [0.17, 0.509, 12.298], [10.041, 2.969, 9.61], [4.261, 6.503, 5.627], [3.545, 9.555, 9.61], [9.493, 3.383, 12.239], [0.707, 5.04, 6.374], [6.819, 8.008, 11.744], [0.707, 1.94, 7.402], [2.38, 3.185, 11.762], [5.08, 1.998, 7.471], [8.297, 0.368, 14.339], [9.228, 4.528, 21.239], [7.413, 10.092, 17.081], [5.735, 7.36, 19.057], [3.976, 1.941, 22.345], [7.476, 1.942, 22.347], [9.767, 2.451, 15.649], [5.725, 5.89, 22.72], [4.125, 0.931, 18.64], [2.255, 0.085, 18.972], [5.662, 4.786, 18.676], [0.378, 4.955, 17.141], [9.117, 8.654, 17.279], [0.472, 8.664, 20.963], [9.229, 3.086, 22.769], [3.976, 8.664, 20.96], [7.386, 7.452, 17.047], [9.052, 8.451, 15.114], [3.98, 5.942, 20.761], [7.743, 4.672, 17.109], [9.138, 7.28, 18.866], [7.47, 8.662, 20.962], [9.221, 9.776, 21.246], [7.474, 5.944, 20.761], [9.222, 0.642, 22.719], [2.307, 4.778, 19.1], [0.523, 6.415, 18.614], [5.724, 9.78, 21.249], [7.48, 3.414, 20.953], [2.225, 3.083, 22.763], [0.339, 0.685, 18.608], [7.601, 2.158, 16.869], [5.982, 3.513, 17.049], [9.203, 4.767, 19.159], [0.476, 5.944, 20.76], [5.729, 4.53, 21.238], [5.725, 0.645, 22.726], [0.473, 7.187, 22.349], [9.199, 9.925, 19.107], [3.974, 7.188, 22.349], [5.678, 5.011, 15.47], [9.22, 8.332, 22.774], [3.824, 2.515, 17.376], [9.418, 3.508, 17.536], [2.273, 7.39, 18.951], [7.476, 6.087, 18.635], [0.474, 1.94, 22.343], [2.224, 5.888, 22.716], [3.978, 3.412, 20.951], [2.224, 0.641, 22.716], [0.472, 0.693, 20.76], [5.732, 10.082, 19.156], [7.481, 0.908, 18.674], [7.471, 7.188, 22.35], [1.905, 3.488, 15.293], [3.847, 0.456, 15.241], [2.224, 9.775, 21.244], [5.856, 8.723, 17.573], [3.865, 6.36, 18.673], [3.372, 5.396, 16.84], [9.18, 2.01, 18.903], [5.878, 2.114, 18.7], [0.372, 7.786, 17.123], [3.982, 0.693, 20.762], [2.224, 8.331, 22.772], [2.236, 3.79, 17.236], [4.476, 7.553, 16.797], [7.472, 0.694, 20.763], [0.476, 3.413, 20.949], [5.721, 8.335, 22.778], [2.228, 4.527, 21.238], [9.225, 5.89, 22.718], [5.727, 3.088, 22.764], [5.286, 2.024, 15.018], [0.872, 2.406, 17.783], [8.306, 6.168, 15.158], [8.654, 1.047, 15.886], [10.266, 9.669, 13.076], [0.461, 7.379, 12.344], [0.908, 2.09, 15.186], [1.963, 0.701, 15.532], [4.842, 3.972, 13.079], [1.028, 9.066, 15.414], [7.487, 4.641, 13.459], [1.033, 5.632, 14.84], [9.966, 0.084, 16.783], [5.849, 5.342, 13.548], [0.794, 1.703, 13.379], [4.413, 6.197, 15.717]]}, "run_times": ["melt and quench of 2 cells with the learned potential PET-MAD, 64 runs (160 atoms): 2,497 to 6,176 s each on 4 vCPUs (AMD EPYC, Intel Xeon).", "r²SCAN relaxation, 125 runs (160 atoms): 102 to 936 s each on 16 vCPUs (AMD EPYC, Intel Xeon).", "HSE06 single point, 4 runs (160 atoms): 386 to 855 s each on 16 vCPUs (AMD EPYC, Intel Xeon)."]}